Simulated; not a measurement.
{"formula": "RbTa(AsO4)2", "space_group": "C2/m", "property": "band gap", "method": {"name": "HSE06, without phonons or spin–orbit coupling, but for the values that name the coupling", "program": "dft"}, "notes": ["The change that spin–orbit coupling makes to the gap is from HSE06 made self-consistent with it.", "Coordinates of k are in the reciprocal axes of the conventional cell."], "values": {"band_gap_eV": 4.78, "gap_type": "indirect", "valence_top_at": "zone-boundary point k = (1, 0, 0)", "conduction_bottom_at": "zone-boundary point k = (1, 0, −0.5)", "least_direct_gap_eV": 4.82, "least_direct_gap_at": "zone-boundary point k = (1, 0, 0)", "band_gap_with_spin_orbit_eV": 4.76, "least_direct_gap_with_spin_orbit_eV": 4.8}, "structure": {"cell": {"a": 8.721, "b": 5.465, "c": 8.485, "beta": 94.25}, "sites": [["Rb", "2a", 0, 0, 0], ["Ta", "2c", 0, 0, 0.5], ["As", "4i", 0.365, 0, 0.7036], ["O", "4i", 0.2203, 0, 0.5569], ["O", "4i", 0.3141, 0, 0.8838], ["O", "8j", 0.025, 0.2522, 0.3365]], "relaxed_in": "r²SCAN", "starting_structure": "a calculated one, made by putting other elements into a structure from the Materials Project or the Crystallography Open Database and relaxing it with the learned potential PET-OMat"}, "ground_state": {"method": "r²SCAN", "program": "dft", "energy_above_hull_meV_per_atom": 0, "band_gap_eV": 3.61, "band_gap_with_spin_orbit_eV": 3.58, "magnetic_order": "none"}, "notes_on_the_results": {"on_the_method": {"known_error": "In our tests on 35 oxides of early transition metals to which it gave over 4 eV, HSE06's gap was always wider than the measured one, mostly an edge of absorption, by 1.0 eV on average."}}, "run_times": {"this_property": ["HSE06 single point with band energies, 2 runs (12 atoms): 8 s (18 k-points, bands at 1 k-point) and 10 s (30 k-points, bands at 4 k-points) on 16 vCPUs (AMD EPYC).", "HSE06+SOC single point with band energies (12 atoms, 18 k-points, bands at 1 k-point): 37 s on 16 vCPUs (AMD EPYC).", "Together these used 15 vCPU-minutes."]}}